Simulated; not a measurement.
{"defect": "Ge in place of Hf", "place": "0.7 Å into the amorphous HfO₂ from interface 2, amorphous InGa₃Zn₂O₈ over amorphous HfO₂", "stack": "amorphous HfO₂ on amorphous InGa₃Zn₂O₈", "series": ["an impurity on one Hf site of amorphous HfO₂ (at atom Hf169) in a stack of amorphous HfO₂ on amorphous InGa₃Zn₂O₈, by its element"], "model": "The clean cell has 260 atoms and is 11.0 × 11.0 Å in the plane. It repeats 14 Å of amorphous InGa₃Zn₂O₈ and 12 Å of amorphous HfO₂, with no vacuum. The periodic stack has 14 Å of amorphous InGa₃Zn₂O₈ and 12 Å of amorphous HfO₂, with two abrupt interfaces and no hydrogen. Both glasses were melted and quenched together, with walls to keep their cations from mixing, on the learned potential NEP89, and then annealed on the learned potential PET-MAD, while a restraint kept the layers from polarising along the normal. This one was chosen from 8 that r²SCAN relaxed, by their energies, gaps, built-in fields and odd coordinations. It was quenched as InGaZnO₄, and Ga then replaced half of the In, evenly in depth and on the sites with fewer neighbours. r²SCAN aged it by keeping whichever of 601 local disturbances lowered it, and relaxed its atoms and its period at a fixed area. The glass rearranged on that replacement, with atoms moving by up to 2.3 Å, so a site may have other neighbours than in the InGaZnO₄ stack. It is one model of many possible local structures.", "method": "Plane-wave PAW DFT in our DFT code, with waves that fade out about a cutoff of 510 eV and end at 561, the one k-point (¼, ¼, ¼) and 0.01 eV of Gaussian smearing. The meta-GGA r²SCAN and the screened hybrid HSE06 each relaxed all the atoms, at a fixed lattice. The learned potential PET-MAD, which knows no charge, relaxed 44 starts near this site and proposed 13 forms. Rough neutral single points, and then the relaxed states' orbitals, suggested which charges could be stable with the Fermi level between about -0.2 and 4.5 eV on HSE06's scale below. No charge past ±4 was tried, nor past ±2 in a cell that differs from the clean one only by an O atom or an added H. r²SCAN relaxed the likeliest forms, and some that were built by rule, with the charge +2, +1, 0 or −1. In each charge that it held, it also relaxed any new form among the lowest two that another learned potential found from those forms and 32 or more distortions. That search had two rounds, whose starts and forms are counted together, repeats included. The second had more and other distortions, and handed up to twice as many forms to r²SCAN. HSE06 relaxed the lowest of them and further starts, with the charge +2, +1, 0 or −1. Each charge's lowest state was then solved again, in every functional, with a free spin and a search for lower electronic states. A charge counts only if it stays at the defect. Its periodic images are removed by this study's own solution of Komsa and Pasquarello's model, with a Gaussian charge and a fitted dipole between layers of calculated permittivity, lined up at the far atoms. As a check, HSE06 relaxed each state again in a cell of twice the area, without that search. A layer's band edges are calculated apart, in the same functional on a k-mesh, and lined up by the potential at its inner atoms. They are the bulk material's, and lack a thin layer's confinement, though a monolayer's are those of the lone sheet. A crystal's have r²SCAN's shift from spin–orbit coupling, which nothing else has, and a glass's lie in the tails of its bands. No energy has vibrations or temperature.", "known_errors": "Against 10 measured levels of dangling bonds at Si and SiC under SiO₂, HSE06 was 0.58 eV off on average (28% of the gap). That failed our check, as it did no better between like cases than predicting no change. On Si its +1/0 levels were on average 0.31 eV too low (28%), and its 0/−1 levels 0.13 eV too high (12%). On SiC those of a C adatom over a second-layer C, which may not be the measured centre, were 2.01 eV too high (62%). Against 46 measured levels of main-group defects in bulk crystals, placed in the middle of such stacks' channels, HSE06 gave a value for 43, and was 0.13 eV off on average (7% of the gap). That missed our marks, but beat predicting no change between like cases. Against 24 measured levels of transition metals placed likewise, HSE06 was 0.18 eV off on average (13% of the gap). That passed our check. Against 9 measured levels in insulators, which are less surely assigned, HSE06 gave a value for 7, and was 0.54 eV off on average (8% of the insulator's calculated gap), mostly too low. That missed our marks, but beat predicting no change between like cases. Against 36 measured valence offsets at insulators, HSE06 was 0.73 eV off on average (36% of their size), mostly too low. That missed our marks, but beat predicting no change between like cases. HSE06's isotropic hyperfine couplings were a median of 22% from 9 measured ones. That missed our marks, but beat predicting no change between like cases. A 4×4 k-mesh moved r²SCAN's formation energies of seven defects by up to 0.03 eV (about 1%) in a stack on Si that is 12 Å wide, and a Si vacancy's by 0.18 eV (about 5%) in one of 11 Å. The search for forms had one round unless the method says two, and it can miss a lower one, above all in a glass. After one round, a harder search put some charge over 0.1 eV lower in r²SCAN in 18 of 70 random defects, by 0.55 eV on average (19% of those formation energies) and up to 1.3. After two, a third round did so in 8 of 50 others, by 0.47 eV on average (23% of those formation energies) and up to 1.0. A state with fewer than two unpaired electrons had our DFT code's light search for lower electronic states, and its standard one lowered none of 180 such states. In 139 defects, VASP's r²SCAN levels on the same structures differed by 0.02 eV on average (0.8% of the first layer's HSE06 gap).", "notes": ["In HSE06's charge +2 the stack's own anions have bonded to each other (O94–O98), which takes two holes. A level that makes such a bond may be the stack's own, and the search reaches it beside only some defects.", "A cell of twice the area moves HSE06's energy of charge +2 by +0.19 eV, so the values aren't converged to better than that.", "The defect may have further levels in its own layer's wider gap, since a charge whose orbital lies in the bands of amorphous InGa₃Zn₂O₈ can't be kept on it here.", "A level within about 1 eV of an edge of amorphous HfO₂ may be that of a carrier which the glass traps by itself, beside the defect.", "In HSE06 the valence band of amorphous HfO₂ reaches into the gap of amorphous InGa₃Zn₂O₈, to 0.07 eV, so a level or a Fermi level under that lies in that band."], "conventions": "Edges, levels and orbitals count from each functional's own valence edge of amorphous InGa₃Zn₂O₈, where that layer comes nearest to the defect. A formation energy has the Fermi level there, and exchanges atoms with Ge and hcp Hf. A solid element has its r²SCAN structure, a dense k-mesh, and no spin unless it's Cr, Mn, Fe, Co or Ni. A hybrid's energy for a metal is a doubtful zero, as the program often warned there of an unstable state, and its search lowered Co and Ni by 0.1 to 0.3 eV an atom. Atoms keep their numbers in the clean stack. The near atoms' places count from the defect's centre, with z across the layers. Each is at its periodic image nearest that, so a bond may cross the cell's edge. An IAO charge is an atom's charge in our DFT code's intrinsic atomic orbitals. A distortion includes any shift of whole layers against each other, which so small a cell can exaggerate.", "the_site_in_the_clean_stack_in_HSE06": {"atoms": [{"atom": "Hf169", "bonds_angstrom": ["O 1.991", "O 2.019", "O 2.087", "O 2.107", "O 2.166", "O 2.169"], "iao_charge": 1.53}]}, "band_edges_eV": {"HSE06": {"amorphous InGa₃Zn₂O₈": {"valence": 0.0, "conduction": 2.86}, "amorphous HfO₂": {"valence": 0.07, "conduction": 5.62}}, "HISS": {"amorphous InGa₃Zn₂O₈": {"valence": 0.0, "conduction": 3.81}, "amorphous HfO₂": {"valence": 0.14, "conduction": 6.49}}, "TASK": {"amorphous InGa₃Zn₂O₈": {"valence": 0.0, "conduction": 2.71}, "amorphous HfO₂": {"valence": -0.09, "conduction": 5.23}}, "r²SCAN": {"amorphous InGa₃Zn₂O₈": {"valence": 0.0, "conduction": 1.71}, "amorphous HfO₂": {"valence": -0.07, "conduction": 4.37}}}, "lowest held charges as the Fermi level rises through the gap of amorphous InGa₃Zn₂O₈": {"HSE06": ["+2", "0"], "HISS": ["+2", "0"], "TASK": ["0"], "r²SCAN": ["0"]}, "charge_transition_levels": [{"charges": "+2/0", "eV": {"HSE06": 0.57, "HISS": 1.04, "TASK": -0.42, "r²SCAN": -0.36}, "against amorphous InGa₃Zn₂O₈": {"in the gap": ["HSE06", "HISS"], "under the valence edge": ["TASK", "r²SCAN"]}, "in_HSE06": {"both_charges_can_be_the_lowest": true, "mass_weighted_distortion_angstrom_root_u": 10.9, "note": "The two charges differ in their bonds, so the distortion and any relaxation energy include that rebonding, which may have a barrier.", "from the edges of amorphous InGa₃Zn₂O₈, eV": {"over_valence": 0.57, "under_conduction": 2.29}, "from the edges of amorphous HfO₂, eV": {"over_valence": 0.5, "under_conduction": 5.05}, "eV in a cell of twice the area": 0.48}}], "charge_states": [{"charge": "+2", "formation_energy_eV": {"HSE06": 4.55, "HISS": 4.09, "r²SCAN": 6.59}, "in_HSE06": {"net_spin_moment_mu_B": 0, "atoms": [{"atom": "Ge261", "bonds_angstrom": {"O244": 1.796, "O186": 1.827, "O86": 1.844, "O62": 1.864, "O98": 1.975}, "iao_charge": 1.55}, {"atom": "In38", "bonds_angstrom": {"O203": 2.076, "O228": 2.161, "O134": 2.172, "O133": 2.216, "O123": 2.225, "O62": 2.347}, "iao_charge": 1.25, "iao_charge_in_the_clean_stack": 1.2}, {"atom": "O98", "bonds_angstrom": {"O94": 1.481, "Ge261": 1.975, "Hf148": 2.26}, "bond_angles_degrees": [65.4, 89.4, 109.9], "iao_charge": -0.46, "iao_charge_in_the_clean_stack": -0.99}, {"atom": "Zn49", "bonds_angstrom": {"O228": 1.949, "O96": 1.977, "O110": 2.021, "O215": 2.22}, "bond_angles_degrees": [85.4, 93.2, 114.6, 115.8, 118.2, 122.9], "iao_charge": 1.48, "iao_charge_in_the_clean_stack": 1.47}], "new_bonds_angstrom": {"Zn49–O215": 2.22, "Zn52–O124": 2.09, "O62–Ge261": 1.86, "O86–Ge261": 1.84, "O94–O98": 1.48, "O98–Ge261": 1.98, "O108–Hf148": 2.73, "O186–Ge261": 1.83, "O244–Ge261": 1.8}, "broken_bonds_angstrom": {"In38–O98": 3.12, "Zn49–O98": 3.24}, "largest_move_of_a_host_atom_angstrom": {"within 5 Å": 0.75, "beyond": 0.35}, "included_correction_for_periodic_images_eV": 0.13, "near_atoms_angstrom": {"Ge261": [-0.27, 0.19, 0.04], "O186": [1.33, 0.85, 0.64], "O98": [0.25, -1.57, 0.77], "O86": [-1.43, -0.92, -0.86], "O244": [-0.36, 1.46, -1.23], "O62": [-1.26, 0.83, 1.49], "O94": [1.08, -1.8, -0.43], "O208": [0.69, -0.32, -3.18], "Hf148": [-0.5, -3.21, -0.58], "Zn44": [2.37, 0.34, 2.32], "O189": [2.49, 1.26, -1.87], "Ga35": [-0.04, 2.26, 2.73], "Hf149": [-0.67, 3.43, -0.72], "Zn53": [2.79, -2.15, 0.65], "In38": [-1.25, -0.62, 3.33], "O134": [0.57, 0.55, 3.53], "Ga31": [-2.85, 1.89, 1.2], "Hf141": [2.68, -0.74, -2.36], "O110": [2.52, -1.76, 2.48], "O133": [-2.71, -1.88, 2.25], "O228": [-0.42, -2.52, 3.94], "Zn49": [1.35, -3.14, 3.39], "O203": [-2.99, 0.41, 3.78], "O123": [-1.27, -0.65, 5.56], "O96": [1.73, -5.01, 2.87], "O215": [1.89, -3.78, 5.44]}}, "change of HSE06's formation energy in a cell of twice the area, eV": 0.19}, {"charge": "0", "formation_energy_eV": {"HSE06": 5.7, "HISS": 6.18, "r²SCAN": 5.87}, "in_HSE06": {"net_spin_moment_mu_B": 0, "atoms": [{"atom": "Ge261", "bonds_angstrom": {"O186": 1.84, "O244": 1.853, "O98": 1.883, "O94": 1.949, "O86": 1.951, "O62": 2.124}, "iao_charge": 1.51}, {"atom": "Zn49", "bonds_angstrom": {"O228": 1.951, "O96": 1.967, "O110": 1.981}, "bond_angles_degrees": [117.1, 119.9, 120.0], "iao_charge": 1.48, "iao_charge_in_the_clean_stack": 1.47}, {"atom": "O98", "bonds_angstrom": {"Ge261": 1.883, "In38": 2.112, "Hf148": 2.272}, "bond_angles_degrees": [90.1, 107.2, 140.2], "iao_charge": -0.9, "iao_charge_in_the_clean_stack": -0.99}], "new_bonds_angstrom": {"O62–Ge261": 2.12, "O86–Ge261": 1.95, "O94–Ge261": 1.95, "O98–Ge261": 1.88, "O186–Ge261": 1.84, "O244–Ge261": 1.85}, "broken_bonds_angstrom": {"Zn49–O98": 3.02}, "largest_move_of_a_host_atom_angstrom": {"within 5 Å": 0.64, "beyond": 0.31}, "included_correction_for_periodic_images_eV": 0.0, "near_atoms_angstrom": {"Ge261": [0.0, 0.0, 0.0], "O186": [1.43, 0.93, 0.7], "O244": [-0.28, 1.36, -1.23], "O98": [-0.11, -1.43, 1.22], "O94": [1.11, -1.34, -0.88], "O86": [-1.47, -0.95, -0.86], "O62": [-1.16, 1.02, 1.46], "Hf148": [-0.45, -2.87, -0.51], "Zn53": [2.49, -1.92, 0.52], "In38": [-1.08, -0.71, 2.95], "O189": [2.45, 1.27, -1.91], "Zn44": [2.37, 0.4, 2.38], "O208": [0.7, -0.3, -3.36], "Hf149": [-0.68, 3.31, -0.69], "Ga35": [-0.08, 2.26, 2.66], "Hf141": [2.6, -0.77, -2.33], "Ga31": [-2.82, 1.86, 1.2], "O110": [2.52, -1.75, 2.42], "Zn49": [1.35, -3.09, 3.28], "O228": [-0.39, -2.56, 3.98], "O96": [1.71, -4.99, 2.89]}}, "change of HSE06's formation energy in a cell of twice the area, eV": 0.01, "higher_forms_without_the_electronic_search": {"HSE06": [{"eV_higher": 0.13, "net_spin_moment_mu_B": 0, "new_bonds_angstrom": {"O62–Ge261": 2.0, "O86–Ge261": 1.88, "O94–Ge261": 1.9, "O186–Ge261": 1.82, "O244–Ge261": 1.79}, "broken_bonds_angstrom": {"O67–Hf145": 3.15}}], "r²SCAN": [{"eV_higher": 0.1, "net_spin_moment_mu_B": 0, "new_bonds_angstrom": {"O62–Ge261": 2.01, "O86–Ge261": 1.89, "O94–Ge261": 1.9, "O186–Ge261": 1.82, "O244–Ge261": 1.79}, "broken_bonds_angstrom": {"O67–Hf145": 3.12}}]}}], "to_add_to_HSE06's_formation_energies_eV": {"with Hf from amorphous HfO₂ that is in equilibrium with the element O": -10.39}, "charges_tried_and_not_held": {"HSE06": {"+1": "an electron lay in the stack's own empty states, wholly or in part", "−1": "an electron lay in the stack's own empty states, wholly or in part"}, "r²SCAN": {"+1": "a hole lay in the stack's own filled states, wholly or in part", "−1": "an electron lay in the stack's own empty states, wholly or in part"}}, "agreement_of_the_functionals": {"formation_energies_of_one_sign": "2 of 2"}, "run_times": ["r²SCAN relaxation in our DFT code (260 atoms): 227 s on 16 vCPUs (AMD EPYC).", "search of the defect's forms with the learned potential PET-MAD, 2 runs (260 atoms): 186 to 214 s each on 16 vCPUs (AMD EPYC, Intel Xeon).", "r²SCAN single point with a search for lower states in our DFT code (260 atoms): 201 s on 32 vCPUs (AMD EPYC).", "r²SCAN rough single points on the proposed forms in our DFT code, 4 runs (260 atoms): 162 to 298 s each on 16 vCPUs (AMD EPYC 9755).", "r²SCAN relaxation in our DFT code, 13 runs (260 atoms): 15 to 46 s each on one H100.", "relaxations with a learned potential, and not DFT, 3 runs (260 atoms): 10 to 35 s each on one shared H100.", "r²SCAN single point with a search for lower states in our DFT code, 2 runs (260 atoms): 19 to 27 s each on one H100.", "HSE06 relaxation in our DFT code (260 atoms): 405 s on 32 vCPUs (AMD EPYC).", "HSE06 single point with a search for lower states in our DFT code (260 atoms): 1,134 s on 32 vCPUs (AMD EPYC).", "HSE06 relaxation in our DFT code, 7 runs (260 to 520 atoms): 24 to 75 s each on one H100.", "HSE06 single point with a search for lower states in our DFT code, 2 runs (260 atoms): 63 to 66 s each on one H100.", "HISS single point with a search for lower states in our DFT code, 2 runs (260 atoms): 80 to 96 s each on one H100.", "HISS single point with a search for lower states in our DFT code (260 atoms): 1,857 s on 32 vCPUs (Intel Xeon).", "TASK single point with a search for lower states in our DFT code, 2 runs (260 atoms): 19 s each on one H100.", "TASK single point with a search for lower states in our DFT code (260 atoms): 219 s on 32 vCPUs (AMD EPYC).", "HSE06 relaxation in our DFT code (520 atoms): 54 s on one H200."]}